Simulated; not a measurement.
{"formula": "HfZrFeSi2", "space_group": "C2/m", "property": "electric field gradients and quadrupole couplings", "method": {"name": "r²SCAN", "program": "dft", "known_error": "In our tests on 74 crystals, none a known magnet or with a U, 83 quadrupole couplings lay typically 10% from the measured ones, but small ones can be far off, and in four salts with nearly degenerate d orbitals Fe's Mössbauer splittings were mostly 1.6 to 3 times too large."}, "notes": ["The gradients are for atoms at rest. Vzz is the tensor's principal value of largest size. A coupling is the size of eQVzz/h, for the isotope's tabulated quadrupole moment Q (Stone, IAEA, INDC(NDS)-0833, 2021). A site's number counts its element's sites in the structure's order.", "Spin–orbit coupling is left out, which can move the gradients at and beside Hf. In our tests it moved some heavy elements' by next to nothing, and Bi's in Bi₂Se₃ by over half.", "The gradients are those of the magnetic state, whose order, uneven filling of the orbitals or slight distortion can give a site a gradient or an asymmetry that the structure's symmetry forbids. Where it makes a site's atoms differ, the largest is given. An NQR line leaves out the hyperfine field of that order, which would split it.", "The remaining notes are on the crystal's structure and ground state.", "r²SCAN puts the magnetic metals Cr, Fe and Co too low in energy beside many of their compounds, so one that has been made can seem unstable, most of all where that element is among its competing phases.", "r²SCAN can give a metal moments that are too large, or that the real one lacks, and can choose the wrong order."], "caution": "Some of these results are doubtful; see the notes after them.", "values": {"sites": {"Hf": {"Vzz_1e21_V_per_m2": 9.94, "asymmetry": 0.74, "Vzz_axis": "along b", "isotope": "177Hf", "quadrupole_coupling_size_MHz": 810, "highest_NQR_line_MHz": 163}, "Zr": {"Vzz_1e21_V_per_m2": -3.03, "asymmetry": 0.7, "isotope": "91Zr", "quadrupole_coupling_size_MHz": 12.9, "highest_NQR_line_MHz": 3.58}, "Fe": {"Vzz_1e21_V_per_m2": 2.74, "asymmetry": 0.61}, "Si1": {"Vzz_1e21_V_per_m2": 2.54, "asymmetry": 0.89}, "Si2": {"Vzz_1e21_V_per_m2": 2.32, "asymmetry": 0.02}}}, "structure": {"cell": {"a": 9.844, "b": 3.893, "c": 9.495, "beta": 118.56}, "sites": [["Hf", "4i", 0.1883, 0, 0.1003], ["Zr", "4i", -0.0003, 0, 0.6758], ["Fe", "4i", 0.2804, 0, 0.6311], ["Si", "4i", 0.3544, 0, 0.4287], ["Si", "4i", 0.4852, 0, 0.1196]], "relaxed_in": "r²SCAN", "starting_structure": "a calculated one from the Open Quantum Materials Database"}, "ground_state": {"method": "r²SCAN", "program": "dft", "energy_above_hull_meV_per_atom": 40, "magnetic_order": "antiferromagnetic"}, "notes_on_the_results": {"notes": ["At Zr, Fe, Si1 and Si2, a coarser mesh of k-points may change the gradient by up to a quarter, or by 0.04 × 10²¹ V/m² where it is small.", "Where the asymmetry is near 1, Vzz's sign and axis say little."]}, "run_times": {"this_property": ["r²SCAN single point with electric field gradients, 2 runs (20 atoms, spin-polarised): 2.6 min (330 k-points) and 4.5 min (624 k-points) on 16 vCPUs (Intel Xeon)."]}}